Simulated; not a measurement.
{"formula": "Mn2O3", "space_group": "P-1", "property": "orbital make-up of the electronic states", "method": {"name": "r²SCAN+U (U = 1.7 eV on Mn), with Löwdin's projections of the states", "program": "our DFT code", "known_error": "In our tests on eleven compounds of Cr to Ni, VASP's U, which acts on other orbitals than our DFT code's, gave the d states 1 to 9 points more of the valence edge, in one made the lowest empty state another band's, and moved the d states' centre up by up to 0.4 eV and the anion's p down by up to 0.6 in the five where those were compared, while another choice of orbitals often changes a share by 10 to 60% of itself."}, "notes": ["Our DFT code projects the states on free atoms' orbitals, made orthogonal by Löwdin's method, and our own script averages over energy, so counts and shares are approximate.", "A shell's centre is the mean energy of the middle 80% of its filled states, over all its element's atoms, and its marks are the means around their 10% and 90% points. Its count includes its share of the bonds, so a formally empty shell has one too.", "What a shell has below the lowest energy that is counted, as in the 2s bands of N, O and F, is left out, so its count can be short.", "Energies are from the valence-band top, and states are counted down to −12 eV. A shell may have gaps between its marks, so its centre is a mean and needn't be a level. Weight in a distant band can pull a mark far out, and the centre too.", "The U lowers the filled states of the shell that it acts on and raises the empty ones, so these figures depend on its size.", "The shares of the highest filled and the lowest empty state are means over any states that are degenerate with them. Those within 0.3 eV can differ, since a flatter band nearby can outweigh that state.", "The rest of the states lies in shells that aren't named, such as most elements' outer s, or in no orbital, as between the atoms. Most metals' empty p shells aren't projected on, so their neighbours' counts and shares take in part of that weight.", "The remaining notes are on the crystal's structure and ground state.", "In our tests on oxides, the gap in r²SCAN with a U missed measured ones by 0.5 eV on average, and was about as often too wide as too narrow.", "r²SCAN+U can choose the wrong magnetic order, or give one to a crystal that really has none."], "caution": "The crystal's structure or ground state is in some doubt; see the notes after the results.", "values": {"filled_shells": {"Mn 3d": {"electrons_per_atom": 4.9, "centre_eV": -3.89, "lower_mark_eV": -6.2, "upper_mark_eV": -1.4}, "O 2p": {"electrons_per_atom": 5.1, "centre_eV": -3.8, "lower_mark_eV": -6.1, "upper_mark_eV": -1.5}}, "shares_within_0.3_eV_of_the_valence_band_top_percent": {"O 2p": 56, "Mn 3d": 41, "the rest": 3}, "shares_within_0.3_eV_of_the_conduction_band_bottom_percent": {"Mn 3d": 61, "O 2p": 33, "the rest": 7}, "shares_of_the_highest_filled_state_percent": {"O 2p": 57, "Mn 3d": 40, "the rest": 3}, "shares_of_the_lowest_empty_state_percent": {"Mn 3d": 62, "O 2p": 30, "the rest": 7}}, "structure": {"cell": {"a": 5.111, "b": 5.231, "c": 5.085, "alpha": 108.73, "beta": 83.49, "gamma": 117.84}, "sites": [["Mn", "1a", 0, 0, 0], ["Mn", "1g", 0, 0.5, 0.5], ["Mn", "2i", 0.3426, 0.1724, 0.5222], ["O", "2i", 0.0405, 0.2228, 0.7489], ["O", "2i", 0.2746, 0.3703, 0.2866], ["O", "2i", 0.3308, 0.8822, 0.6885]], "relaxed_in": "r²SCAN+U (U = 1.7 eV on Mn)", "starting_structure": "a calculated one from the Alexandria database"}, "ground_state": {"method": "r²SCAN+U", "program": "our DFT code", "energy_above_hull_meV_per_atom": 63, "magnetic_order": "antiferromagnetic", "kind_of_order_is_decided_in_this_method": false}, "notes_on_the_results": {"notes": ["The remaining notes are on the crystal's structure and ground state.", "The crystal's relaxation moved far from the starting structure.", "The crystal lies 63 meV per atom above another structure of this formula, a measured one (COD 9007520) in space group Pbca.", "The electrons with a U may settle in several states, and this is the lowest that a search found in this cell."]}, "run_times": {"this_property": ["Our DFT code, r²SCAN+U single point with density of states (20 atoms, 120 k-points, 840-point k-mesh for the density of states, spin-polarised): 3.5 min on 16 vCPUs (Intel Xeon)."]}}